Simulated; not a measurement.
{"formula": "Sc4CoPd2Ag", "space_group": "R-3m", "property": "magnetic moments under pressure", "method": {"name": "r²SCAN, from cells of slightly less and more volume with the shape and atoms relaxed, at 0 K", "program": "dft", "known_error": "In our tests of r²SCAN on three strongly magnetic metals, the net moment's fall with pressure was within 12% of the measured one in two of them, but three times too small in YFe₂, and in 29 crystals whose d ln m/d ln V was 1 or more, another meta-GGA found no magnetic order in half, and typically differed by a factor of two in the rest."}, "notes": ["The remaining notes are on the crystal's structure and ground state.", "r²SCAN puts the magnetic metals Cr, Fe and Co too low in energy beside many of their compounds, so one that has been made can seem unstable, most of all where that element is among its competing phases.", "r²SCAN can give a metal moments that are too large, or that the real one lacks, and can choose the wrong order."], "values": {"log_moment_slope_with_log_volume": 1.63, "hydrostatic_bulk_modulus_GPa": 105}, "structure": {"cell": {"a": 4.655, "c": 22.853}, "sites": [["Sc", "6c", 0, 0, 0.1195], ["Sc", "6c", 0, 0, 0.3705], ["Co", "3a", 0, 0, 0], ["Pd", "6c", 0, 0, 0.2498], ["Ag", "3b", 0, 0, 0.5]], "relaxed_in": "r²SCAN", "starting_structure": "a calculated one from the Alexandria database"}, "ground_state": {"method": "r²SCAN", "program": "dft", "energy_above_hull_meV_per_atom": 34, "magnetic_order": "antiferromagnetic"}, "notes_on_the_results": {"notes": ["With 2% less and more volume (steps of 0.02 in ln V), and the shape and atoms relaxed, in the same magnetic order, the pressure changes by +2.19 and −2.01 GPa, which is a bulk modulus of 105 GPa. Each 1% of volume changes a by 0.32% and c by 0.36%.", "The integral of the spin density's size, which is 0.34 μB per atom, changes by −3.34% when squeezed and by +3.16% when stretched, so d ln m/d ln V is 1.63."]}, "run_times": {"this_property": ["r²SCAN relaxation in a fixed cell, 5 runs (16 atoms, 392 k-points, spin-polarised): from 45 s (3 steps) to 98 s (4 steps) on 16 vCPUs (Intel Xeon), summing to 5.3 min."]}}